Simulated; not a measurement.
{"formula": "WSb2O6", "space_group": "P-1", "property": "point defect", "of": {"defect": "Sb vacancy", "site": ["Sb", "2i", 0.425, 0.374, 0.3319]}, "method": {"name": "r²SCAN supercell at one k-point, searched from several starting structures in PBEsol, corrected for its size, and set against HSE06's band edges", "program": "VASP 6.6.1, with our DFT code for the band edges and the permittivity, and pydefect 0.10.1 for the correction"}, "notes": ["At a charge of −1 or above, the vacancy's holes can bond the anions around it in many ways. So further starting structures brought those anions together, or moved one towards the empty site. The most promising new structures, if any, were also relaxed in r²SCAN, and count where it finds them clearly lower. A still lower one isn't ruled out.", "O₂ is taken as no richer than at 1000 K and 1 bar, and all else is at 0 K.", "Only the nearest neighbours are listed, so longer bonds may be left out. In such a compound of W, HSE06's gap may be too wide as well as too narrow, and the levels' depths err with it. The edges' error also passes into the formation energies of charged states, and of those with a shallow or localised carrier.", "The remaining notes are on the crystal's structure and ground state.", "The gap in r²SCAN is typically 20 to 30% too narrow, by our tests."], "structure": {"cell": {"a": 7.471, "b": 7.501, "c": 10.252, "alpha": 70.81, "beta": 71.17, "gamma": 83.31}, "sites": [["W", "2i", 0.2277, 0.2714, 0.0107], ["W", "2i", 0.2681, 0.7734, -0.0002], ["Sb", "2i", 0.0683, 0.1255, 0.671], ["Sb", "2i", 0.1279, 0.5683, 0.6682], ["Sb", "2i", 0.3787, 0.9235, 0.3335], ["Sb", "2i", 0.425, 0.374, 0.3319], ["O", "2i", 0.0246, 0.7439, 0.9432], ["O", "2i", 0.0895, 0.7337, 0.1866], ["O", "2i", 0.1241, 0.8023, 0.434], ["O", "2i", 0.1942, 0.3774, 0.5635], ["O", "2i", 0.2424, 0.0895, 0.1852], ["O", "2i", 0.2504, 0.4747, 0.0599], ["O", "2i", 0.2453, 0.0253, 0.9435], ["O", "2i", 0.2659, 0.4031, 0.813], ["O", "2i", 0.3079, 0.1173, 0.4354], ["O", "2i", 0.3833, 0.69, 0.5626], ["O", "2i", 0.4011, 0.7576, 0.8147], ["O", "2i", 0.4749, 0.7541, 0.0577]], "relaxed_in": "r²SCAN", "starting_structure": "a calculated one from the Materials Cloud three-dimensional crystals database, as copied in the data set Massive Atomic Diversity"}, "values": {"host_band_gap_eV": 2.44, "stable_charges": [1, -1, -3], "transition_levels": [{"charges": "+1/-1", "above_valence_band_eV": 0.96, "below_conduction_band_eV": 1.48}, {"charges": "-1/-3", "above_valence_band_eV": 1.22, "below_conduction_band_eV": 1.23}], "formation_energy_with_fermi_level_at_valence_band_top_eV": {"+1": 3.12, "0": 4.33, "-1": 5.05, "-3": 7.49}, "formation_energy_with_fermi_level_in_mid_gap_eV": 3.82, "growth_for_these_energies": {"favours_the_defect": "most", "chemical_potentials_from_elements_at_0_K_eV": {"Sb": -0.98}, "in_equilibrium_with": ["solid WO₃ from the Materials Project", "solid SbO₂ from the Materials Project"]}, "opposite_growth": {"chemical_potentials_from_elements_at_0_K_eV": {"Sb": 0.0}, "in_equilibrium_with": ["elemental Sb"], "adds_to_formation_energy_eV": 0.98}}, "ground_state": {"method": "r²SCAN", "program": "our DFT code", "energy_above_hull_meV_per_atom": 0, "magnetic_order": "none"}, "notes_on_the_results": {"notes": ["Charges from +1 to −3 were calculated, in a supercell of 72 atoms whose images lie 10.0 Å apart. There, at one mean-value k-point, away from Γ, VASP relaxed 41 defect structures with PBEsol, and then, with r²SCAN, the best at each charge that the defect held. A relaxation stops, often at its first step in the second functional, once it is predicted to gain under 4 meV more in the first or 8 meV in the second, and that gain is counted. One that runs out of steps may have up to 50 meV left. The size correction (after Kumagai and Oba) uses a static permittivity of 19 to 76 by axis. Of three sites it is on the one that is lowest at a charge of −3, by 0.00 and 0.02 eV in PBEsol. Its other charges were started only there, and on another site its levels may differ. Of the four sites that Sb has, only three were calculated.", "Aligned by the mean electrostatic potential, HSE06's valence-band top lies 0.42 eV below r²SCAN's, and its conduction-band bottom 0.30 eV above r²SCAN's, whose gap is 1.72 eV with the supercell's settings. These values leave out spin–orbit coupling, which narrows the ground state's gap by 0.02 eV. Unless it is said below, a deep level stays put while those edges move, so its depth changes by that edge's shift.", "The level (+1/−1) takes more than one electron at once (negative U), and there the charge 0 lies 0.24 eV higher. The level (−1/−3) takes more than one electron at once (negative U), and there the charge −2 lies 0.34 eV higher with its hole self-trapped (and its self-interaction taken out).", "At a charge of −3, its 3 nearest O (at first 1.99 to 2.08 Å away) move about 0.1 Å outwards. At a charge of −1, one O atom nearby moves 1.7 Å away from the site, and then has 2 Sb at 1.89 to 2.02 Å. At a charge of +1, one O atom nearby moves 1.7 Å away from the site, and then has 2 Sb at 1.89 to 2.02 Å, while one other O atom moves 1.1 Å.", "At a charge of +1 the defect can capture an electron from the conduction-band bottom, which frees 1.23 eV. Its luminescence isn't settled, since with the atoms held the charge of 0 didn't stay on the defect, so these numbers are only for information. The atoms then move, by 6.5 amu^½ Å in mass-weighted distance, and give 1.31 eV to phonons, which is more than that, so it gives off no light. Of that relaxation, 0.16 eV is the correction for the cell's size, mostly for the ions' polarisation beyond it. The motion and its forces are only those within the cell. By the forces that set off that motion, the phonons' mean energy is 37 meV, and so the Huang–Rhys factor is 36. The two states' parabolas cross 0.00 eV up, which is the classical barrier to capture without light. Any error in HSE06's gap passes into these energies. This capture is at the level (+1/0), 1.21 eV above the valence-band top and 1.23 eV below the conduction-band bottom. That isn't among the levels above, since the state at a charge of 0 misses being stable by 0.24 eV where it comes nearest. In that state, with one unpaired electron and 66% of the atoms' spin on one Sb and two O, one O atom nearby moves 1.7 Å away from the site, and then has 2 Sb at 1.90 to 2.02 Å.", "With the Fermi level at the valence-band top, the formation energy is 6.61 eV at a charge of −2. By these runs that charge is never stable."], "on_the_method": {"known_error": "This sort of defect wasn't checked systematically, but donors' levels deeper than 0.1 eV were 0.4 eV from measured ones on average, and anion vacancies' 0.6 eV; formation energies were 0.5 eV off for Schottky and Frenkel pairs, nearly all in halides, and a like calculation of neutral oxygen vacancies was 0.8 eV off."}}, "run_times": {"this_property": ["Our DFT code, r²SCAN single point (36 atoms, 18 k-points): 23 s on 4 vCPUs (Intel Xeon 6975P-C).", "Our DFT code, HSE06 single point (36 atoms, 18 k-points): 93 s on 32 vCPUs (AMD EPYC).", "Our DFT code, r²SCAN single point with band energies (36 atoms, 45 k-points, bands at 4 k-points): 56 s on 4 vCPUs (Intel Xeon 6975P-C).", "Our DFT code, r²SCAN DFPT Γ-point phonons, permittivity and Born charges with their ground state (36 atoms, 40 k-points, further k-points of its own for the field's response): 6.6 min on 16 vCPUs (AMD EPYC).", "Our DFT code, r²SCAN DFPT Γ-point phonons with their ground state (36 atoms, 140 k-points): 23 min on 16 vCPUs (AMD EPYC).", "pydefect, finite-size charge corrections, 53 runs: 2 to 6 s each on 4 vCPUs, summing to 2.2 min.", "Its runs, timed or not, include those on the perfect crystal, and any on an element, but not those behind its hull of competing phases."]}}